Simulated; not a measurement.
{"property": "formation energy and charge levels of a defect in a 2D semiconductor or insulator", "host": "monolayer MoS₂ (2H) under 2% biaxial tension", "formula": "MoS2", "defect": "W on a site of Mo", "symbol": "W_Mo", "series": ["Atoms on a site of Mo, in monolayer MoS₂ under 2% biaxial tension, with what is put in changing", "W_Mo in monolayer MoS₂, with the biaxial strain changing"], "method": "Plane-wave PAW DFT in our DFT code, on a free-standing monolayer that repeats only in its plane, with no symmetry and no vibrations. r²SCAN+rVV10 made 50 rough relaxations in a cell of 48 sites at one k-point, from different sites, remade bonds, random moves and net spins, and from the lowest neutral shapes among 120 relaxations in the learned potential PET-MAD and in another. r²SCAN+rVV10 relaxed the lowest few at each charge in the main cell of 108 sites at Γ, and HSE06, which has no dispersion here, relaxed the lowest few of those, and each charge's shape at the next. r²SCAN+rVV10 also tried HSE06's lowest. rev-vdW-DF2 relaxed only r²SCAN+rVV10's lowest, or failing that HSE06's. Each of these three functionals has its own lattice, which is strained and held. Forces were brought under 0.025 eV/Å. The charges from −2 to +2 were tried. The screened hybrid is a single point on HSE06's structure. It is r²SCAN with a share of exact exchange that follows the sheet's calculated screening, from 6% at short range to 100% at long range. Spin–orbit coupling is only in the values that name it, which are single points with any moment along the normal. Each listed charge's lowest state in the main cell was tested by our DFT code's search for lower electronic states. A charged cell is corrected to a lone defect by our own form of the dielectric-slab correction (after Komsa and others, Phys. Rev. X 4, 031044), with r²SCAN+rVV10's static polarisabilities and the far atoms' potentials.", "lab_check_and_known_error": "This kind missed its lab check for levels, sites and ionisation energies, and passed it for the type of doping. The levels were measured by tunnelling in Mo and W dichalcogenides on substrates, while these sheets are free, and are themselves uncertain by 0.1 to 0.35 eV. With spin–orbit shifts added, HSE06's one-electron levels missed 21 measured depths by 0.30 eV on average (14% of the gap, against a mark of 10%), mostly by being shallower, and ordered 87% of clearly different pairs rightly. Its charge transition levels missed 12 by 0.29 eV (15%), the screened hybrid's by 0.27 (14%), and both ordered only 55% rightly. HSE06 had the measured type of doping in 24 of 26 cases, and the site, shape or spin in 10 of 14, some of them measured on thicker crystals, and two hosts' ionisation energies missed by 3% on average. Before doubtful measurements were set aside those were 25 of 29, 10 of 15 and, for three hosts, 6%. No formation energy was checked against a measurement. In r²SCAN+rVV10, and mostly in Mo and W dichalcogenides, a cell about twice as large moved formation energies and levels by 0.02 eV on average (under 1% of the mean energy or gap), though a shallow carrier's can move by 0.2. In that functional VASP repeated 49 formation energies to 0.02 eV on average (0.7% of their mean size), and 99 levels to under 0.01 eV (0.3% of the gap). In 59 cases from across this kind, a search with three times the starts found an HSE06 state that was over 0.1 eV lower (4% of a typical gap) at 10 of 195 charges, by up to 0.85 eV, though at none in a Mo or W dichalcogenide.", "definitions": "A defect counts as named while its guests stay near their sites and no other atom leaves its own by most of a bond. Other defects of the same atoms, such as swaps, weren't searched in full. Charge transition levels are thermodynamic, between the lowest shapes and spins found at each charge, and include the weakly screened energy of charging a sheet in vacuum. Of the band gaps, only the screened hybrid's and G₀W₀'s have that energy too, so a level just beyond another method's edge (a negative depth) can be inside a free sheet's gap. The screened hybrid's depths can be a few tenths of an eV too large, as its gap is mostly wider than G₀W₀'s and lacks spin–orbit coupling. A substrate or a dielectric would narrow the gap, and make donors and acceptors shallower. A carrier spreads over the cell if its mean weight on the outer half of the atoms is over 60% of that on all. A charge that is only such a carrier isn't counted, and a method that doesn't hold a charge has no value for its levels. A defect that is positive at mid-gap acts as a donor, and one that is negative as an acceptor, while a neutral one may still be a deep trap. There two charges are given where a level lies within 0.1 eV, and a neutral defect's spread carrier counts as given up. The screening length is 2π times the in-plane polarisability. One-electron levels are Kohn–Sham eigenvalues above that method's valence band, aligned by the far atoms with no charge correction. They're among the ten bands on either side of the last filled one, less those that spread over the cell. Without spin or spin–orbit coupling each holds two electrons. HSE06's solid reservoirs have r²SCAN+rVV10's cells, which are scaled to its own minimum unless they hold layers, chains or molecules. In a limit that is rich in one of the host's elements, the monolayer sets the other's, and no further compound is considered. A method in which the monolayer is unstable against its elements has no such limits. Heights count from the bent sheet, and nearest atoms are in Å from the defect's middle, with z along the normal. Moments are Hirshfeld's. A small v is a vacancy.", "notes": ["At the charge +2, r²SCAN+rVV10 didn't hold a further hole at the defect.", "At the charge +1, r²SCAN+rVV10 didn't hold a further hole at the defect.", "At the charge -1, r²SCAN+rVV10 didn't hold a further electron at the defect.", "At the charge -2, r²SCAN+rVV10 didn't hold a further electron at the defect."], "host_values": {"lattice_constants_Å": {"HSE06": [3.213], "r²SCAN+rVV10": [3.236], "rev-vdW-DF2": [3.233]}, "bonds_in_HSE06_Å": {"Mo–S": [2.4]}, "band_gap_eV": {"HSE06": 1.75, "screened hybrid": 2.24, "r²SCAN+rVV10": 1.29, "rev-vdW-DF2": 1.31, "r²SCAN+rVV10 with spin–orbit coupling": 1.29}, "valence_band_from_the_vacuum_eV": {"HSE06": -6.28, "screened hybrid": -6.51, "r²SCAN+rVV10": -6.02, "rev-vdW-DF2": -6.06, "r²SCAN+rVV10 with spin–orbit coupling": -6.01}, "static_screening_length_in_r²SCAN+rVV10_Å": 43.9, "formation_energy_eV_per_formula_unit": {"HSE06": -2.88, "r²SCAN+rVV10": -2.74, "rev-vdW-DF2": -2.64}}, "formation_energy_when_neutral_eV": {"from bcc W and bcc Mo": {"HSE06": 0.14, "r²SCAN+rVV10": 0.21, "rev-vdW-DF2": 0.16}, "on the two limits": "They are lower bounds, since a guest's own compounds with the host's elements may form first, which can raise them by several eV.", "Mo-rich, with W from bcc W": {"HSE06": 0.14, "r²SCAN+rVV10": 0.21, "rev-vdW-DF2": 0.16}, "S-rich, with W from bcc W": {"HSE06": -2.74, "r²SCAN+rVV10": -2.53, "rev-vdW-DF2": -2.48}}, "charge_with_the_Fermi_level_at_mid_gap": {"HSE06": "0", "screened hybrid": "0", "r²SCAN+rVV10": "0", "rev-vdW-DF2": "0"}, "charges_stable_within_the_gap": {"HSE06": [0], "screened hybrid": [0]}, "charge_transition_levels": [], "agreement_of_the_methods": "HSE06, r²SCAN+rVV10 and rev-vdW-DF2 agree on the sign of the formation energy from the elements, and span 0.07 eV, or 33% of the largest. HSE06, screened hybrid, r²SCAN+rVV10 and rev-vdW-DF2 agree on its charge at mid-gap.", "states": [{"charge": 0, "method": "HSE06", "net_spin_μB": 0, "structure": "One W lies on a site of Mo, with 6 S at 2.40 Å and 6 Mo at 3.22 Å.", "Bader_charges_e": ["W +1.54"], "one_electron_levels_in_the_gap_eV": {"HSE06": [], "r²SCAN+rVV10 with spin–orbit coupling": []}, "nearest_atoms": ["W 0.00 0.00 0.00", "S 1.61 -0.93 -1.53", "S 0.00 1.85 1.53", "S 0.00 1.85 -1.53", "S 1.61 -0.93 1.53", "S -1.61 -0.93 1.53", "S -1.61 -0.93 -1.53", "Mo -1.61 2.78 0.00", "Mo 1.60 -2.79 0.00", "Mo 3.22 0.01 0.00", "Mo 1.61 2.78 0.00", "Mo -3.22 0.00 0.00", "Mo -1.60 -2.79 0.00"]}], "run_times": ["r²SCAN+rVV10 single point in our DFT code (48 atoms): 21 s on 4 vCPUs (Intel Xeon).", "r²SCAN+rVV10 rough relaxations of the search, up to eight in turn, in our DFT code, 13 runs (48 atoms): 40 to 836 s each on 4 vCPUs (AMD EPYC 9755).", "relaxations with a learned potential, and not DFT (48 atoms): 7 s on one shared H100.", "relaxations with the learned potential PET-MAD, and not DFT (48 atoms): 81 s on 16 vCPUs (AMD EPYC).", "r²SCAN+rVV10 single point in our DFT code, 3 runs (108 atoms): 36 to 196 s each on 16 vCPUs (AMD EPYC 9755, Intel Xeon).", "r²SCAN+rVV10 relaxation in our DFT code, 5 runs (108 atoms): 58 to 163 s each on 16 vCPUs (AMD EPYC 9755, Intel Xeon 6975P-C).", "HSE06 single point in our DFT code (108 atoms): 9 s on one H200.", "HSE06 relaxation in our DFT code (108 atoms): 10 s on one H100.", "HSE06 search for a lower electronic state in our DFT code (108 atoms): 36 s on one H100.", "r²SCAN+rVV10 search for a lower electronic state in our DFT code (108 atoms): 428 s on 16 vCPUs (Intel Xeon 6975P-C).", "screened hybrid single point in our DFT code (108 atoms): 485 s on 16 vCPUs (AMD EPYC).", "screened hybrid single point with a search for a lower electronic state in our DFT code (108 atoms): 31 s on one H100.", "rev-vdW-DF2 single point in our DFT code (108 atoms): 69 s on 16 vCPUs (Intel Xeon).", "rev-vdW-DF2 relaxation with a search for a lower electronic state in our DFT code (108 atoms): 73 s on 16 vCPUs (AMD EPYC 9755).", "r²SCAN+rVV10 spin–orbit single point in our DFT code (108 atoms): 188 s on 32 vCPUs (Intel Xeon).", "r²SCAN+rVV10 spin–orbit single point with a search for a lower electronic state in our DFT code (108 atoms): 27 s on one H100."]}